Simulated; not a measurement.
{"material": "amorphous Sb₁₄Ge₁₃Te₇₃", "nominal_atomic_percent": {"Ge": 13.0, "Sb": 14.0, "Te": 73.0}, "how_its_cells_were_made": "A learned potential (a NEP) cooled 6 melts of about 100 atoms (starting temperature 1200 K) at 0.7 to 2.1 K/ps, under 0.3 GPa, and another, PET-MAD, annealed them. VASP, in r²SCAN+rVV10 without spin, then relaxed each glass's atoms and volume at 0 K. The melts were cooled under a load, which was chosen to bring six trial glasses near their measured densities. So fast a quench leaves more disorder than a real glass has, and the composition may really crystallise or unmix.", "cell": "Number 3 of 4. One cell's values scatter about the glass's.", "atoms_in_the_cell": {"Ge": 13, "Sb": 14, "Te": 73}, "structure": {"method": "A learned potential's quench, last relaxed in r²SCAN+rVV10 by our DFT code.", "cubic_cell_side_angstrom": 15.117, "positions_angstrom": {"Ge": [[9.24, 6.02, 11.23], [15.03, 2.01, 1.9], [10.89, 10.38, 3.83], [2.69, 14.32, 11.42], [13.85, 10.74, 5.78], [0.05, 5.68, 13.77], [8.17, 10.88, 1.07], [10.04, 2.01, 6.75], [1.21, 2.45, 13.34], [5.61, 7.3, 2.87], [13.74, 12.83, 9.15], [7.27, 12.78, 4.32], [9.59, 5.52, 1.38]], "Sb": [[10.29, 13.51, 6.82], [2.17, 11.18, 7.9], [14.17, 8.62, 2.37], [10.1, 10.03, 11.1], [7.16, 4.47, 5.09], [0.8, 12.35, 1.58], [2.4, 0.33, 7.35], [6.87, 8.25, 6.59], [11.58, 5.8, 8.33], [12.32, 2.68, 14.17], [8.69, 0.12, 13.77], [13.99, 8.94, 9.22], [5.3, 13.33, 14.51], [6.17, 3.81, 0.94]], "Te": [[3.05, 7.46, 1.3], [0.68, 6.43, 3.35], [13.15, 12.15, 1.14], [8.62, 8.31, 12.77], [6.13, 1.65, 6.46], [3.55, 1.52, 12.47], [0.62, 1.67, 9.16], [9.74, 12.08, 13.04], [13.72, 3.21, 5.55], [9.26, 13.13, 1.81], [7.77, 2.77, 13.25], [12.05, 10.66, 8.11], [4.12, 11.33, 1.27], [4.33, 4.92, 13.03], [10.95, 0.73, 11.84], [1.8, 4.29, 0.05], [0.96, 14.74, 3.38], [11.29, 0.51, 0.49], [7.87, 11.02, 9.31], [6.41, 14.87, 12.13], [12.11, 13.31, 12.04], [13.1, 6.48, 0.0], [12.38, 8.4, 4.75], [3.73, 14.79, 3.12], [0.88, 9.72, 14.9], [5.78, 12.35, 6.62], [8.63, 13.7, 9.2], [8.56, 3.23, 2.4], [9.29, 7.38, 8.71], [0.26, 13.06, 6.88], [6.22, 10.56, 2.92], [14.65, 5.86, 5.86], [3.64, 11.29, 5.23], [3.87, 0.71, 0.56], [1.7, 6.12, 10.21], [14.24, 11.61, 13.62], [6.93, 10.86, 13.81], [7.12, 6.47, 0.49], [14.76, 3.95, 11.79], [1.03, 7.87, 12.5], [6.23, 5.25, 10.93], [3.01, 12.24, 12.94], [10.25, 9.37, 1.48], [0.84, 10.49, 3.71], [14.76, 0.76, 14.59], [1.47, 2.47, 5.18], [0.7, 8.88, 6.9], [10.84, 4.25, 5.67], [12.53, 1.26, 2.91], [2.07, 4.25, 7.3], [8.22, 2.7, 8.51], [3.94, 13.81, 9.2], [12.83, 4.08, 1.62], [5.75, 8.14, 10.75], [8.17, 7.15, 4.32], [4.82, 4.67, 3.45], [12.91, 8.82, 12.21], [12.29, 12.58, 4.1], [8.9, 0.28, 5.09], [12.0, 0.56, 7.66], [3.31, 8.2, 9.24], [10.63, 3.61, 9.92], [5.57, 11.22, 10.96], [0.12, 14.71, 10.94], [12.15, 6.28, 11.31], [4.15, 2.46, 8.32], [9.88, 4.51, 13.92], [8.81, 10.78, 5.39], [0.37, 11.09, 10.37], [5.44, 5.84, 7.05], [7.04, 14.76, 1.39], [4.02, 7.61, 13.82], [4.21, 8.23, 5.54]]}}, "density": {"method": "The volume that VASP's r²SCAN+rVV10 gave after the learned potential's quench.", "known_error": "It was about 4% under the measured density in 32 chalcogenide glasses and films.", "g_per_cm3": 5.75}, "thermal_conductivity": {"method": "Calculated by the harmonic theory of Allen and Feldman, in r²SCAN+rVV10 without spin, by our plane-wave PAW DFT code. That relaxed the cell's atoms again at its volume, to 0.003 eV/Å, and found its force constants by perturbation theory, at 300 eV and Γ. They were interpolated to 4×4×4 wavevectors. The long-ranged forces of the Born charges are left out in this cell, where the filled and empty levels at that k-point, which may be a defect's, lie within 0.5 eV, and the levels there are smeared by 0.05 eV. A mode's diffusivity sums its couplings to the others by the heat flux, and we gave that sum's delta function a Gaussian's standard deviation of 0.27 meV, which is four spacings of the lower half of the modes. The modes have Bose–Einstein statistics, and the structure is frozen at every temperature. Anharmonicity, the long free paths of sound waves, any electrons' heat and a film's interfaces are left out.", "known_error": "It usually reads low, and it failed its check on changes. For about 35 chalcogenide glasses and films at room temperature, it gave a median of about 0.75 of the measured value, and 0.6 to 1.15 for eight in ten. Most bulk selenides read about 0.7, as did Ge₂Sb₂Te₅, the best-measured film, while one laboratory's films and two Te-rich glasses mostly read high. It followed the changes among bulk Ge–Ga–Se glasses, but among like tellurides it did worse than assuming none. Other temperatures are unchecked, and many such glasses soften or crystallise below 600 K.", "at_300_k_w_per_m_k": 0.154, "along_x_y_and_z_at_300_k_w_per_m_k": [0.161, 0.154, 0.147], "by_temperature_w_per_m_k": {"100 K": 0.144, "150 K": 0.15, "200 K": 0.152, "250 K": 0.153, "300 K": 0.154, "400 K": 0.154, "500 K": 0.155, "600 K": 0.155}}, "notes_on_the_results": {"remarks": ["1 of the 6 melts showed Bragg peaks at first, and ended amorphous only when cooled again, faster.", "2 of the 6 melts ended with crystallites or stacked layers, and are left out."]}, "run_times": ["r²SCAN+rVV10 relaxation, perturbation theory and Allen–Feldman sums in our DFT code (100 atoms): 3,291 s on 16 vCPUs (AMD EPYC)."]}